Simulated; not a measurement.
{"material": "bilayer TaTe₂", "family": "van der Waals bilayers", "design": {"layer": "TaTe2"}, "joint": "bilayer TaTe₂", "method": "Two layers in vacuum, at 0 K, with their atoms and lattice relaxed in r²SCAN+rVV10 (PAW, 500 eV, and 700 eV for the lattice). They are also pressed up to 1.2 Å closer and relaxed again, and the lower minimum is kept. Stiffnesses are those between the layers' centres of mass, with each plane of atoms free to move as a whole, and that for shear is the mean of two directions. The parted layers keep the joint's lattice. Where a crystal has two unlike gaps that alternate, only one is calculated. Band gaps are found on a k-mesh, where any spin–orbit shift is r²SCAN's, and any shift to HSE06 is interpolated from a mesh that may be coarser. Energies and forces have no spin–orbit coupling or dipole correction. No other stacking, magnetic order or charge-density wave is sought.", "check_against_measurements": {"summary": "Against the shear modes of few-layer graphene, hBN and 18 stacks of chalcogenides, measured by Raman scattering or pump and probe, the mean shear stiffness was 38% off in a change between two of them, and it met the check's bar only without Bi₂Te₃ (Zhao et al., 2014), which had been set aside beforehand. It was too low in every case, and by 26 to 62% in the tellurides, among them MnBi₂Te₄ (Bartram et al., 2022), the only magnet or ternary, and one crystal's softer direction was threefold off (Froehlicher et al., 2017). Against breathing modes the normal stiffness was too low in 17 of 20 crystals, and most of its error is from Bi₂Te₃ and MnBi₂Te₄, whose measurements others contradict. The gap was 0.15 Å wider on average than 26 bulk crystals' (Crystallography Open Database), or 0.08 Å without the four whose outermost atoms are pnictogens. The work of separation missed its bar, and at 0.19 J/m² off in a change did no better than predicting none.", "properties": {"shear stiffness": {"bar": "met", "least_change_taken_as_resolved": "40%"}, "normal stiffness": {"bar": "missed, with an error in a change of 76% on all 20 crystals, against a bar of 28%, and 104% for predicting no change", "least_change_taken_as_resolved": "80%"}, "gap between the layers": {"bar": "missed, with an error in a change of 0.33 Å, against a bar of 0.15, and 0.64 for predicting no change", "least_change_taken_as_resolved": "0.35 Å"}}, "failed": {"work of separation": "an error in a change of 0.19 J/m², against a bar of 0.10 and 0.19 for predicting no change"}}, "start": "The layers began as they lie in a library's structure of the crystal, which a learned potential had relaxed. Their gap began at 2.98 Å. Once relaxed, they were pressed 1.1 Å closer and relaxed again, which led to the same energy, within 0.002 J/m².", "spins": "The calculation has no spin polarisation.", "k_mesh": [15, 6], "values": {"normal_stiffness_GPa_per_nm": 70.0, "breathing_mode_per_cm": 25.3, "breathing_mode_share_of_rigid_motion": 0.99, "shear_stiffness_GPa_per_nm": 28.3, "shear_modes_per_cm": [14.3, 17.5], "gap_between_outermost_nuclei_angstrom": 2.795, "nearest_atoms": "Te–Te", "nearest_distance_angstrom": 3.63, "work_of_separation_J_per_m2": 0.451, "rigid_pull_angstrom_and_J_per_m2": [[-0.3625, 0.0679], [-0.1825, 0.0146], [-0.0025, 0.0], [0.1775, 0.0101], [0.3575, 0.0352], [0.5375, 0.0685], [0.7175, 0.1054], [0.8975, 0.1426], [1.0775, 0.1784]], "one_layer_as_it_lies_in_the_joint": {"method": "r²SCAN+rVV10 without spin–orbit coupling", "band_gap_eV": 0}, "bilayer": {"method": "r²SCAN+rVV10 without spin–orbit coupling", "band_gap_eV": 0}}, "structure_before_relaxing": {"lattice_angstrom": [[3.6695, 0.0, 0.0], [-1.8348, 9.7238, 0.0], [0.0, 0.0, 25.92]], "symbols": ["Ta", "Te", "Ta", "Te", "Te", "Te", "Ta", "Te", "Te", "Ta", "Te", "Ta", "Te", "Te", "Te", "Ta", "Te", "Te"], "positions_angstrom": [[0.0, 6.951, 9.534], [0.0, 4.341, 10.895], [0.0, 0.0, 9.447], [0.0, 8.724, 7.513], [1.835, 7.647, 11.47], [1.835, 5.382, 7.999], [1.835, 2.773, 9.361], [0.0, 2.077, 7.425], [1.835, 1.0, 11.382], [0.0, 0.386, 16.559], [1.835, 7.5, 17.921], [1.835, 3.159, 16.473], [0.0, 2.159, 14.538], [1.835, 1.082, 18.495], [0.0, 8.541, 15.025], [0.0, 5.932, 16.386], [1.835, 5.236, 14.45], [0.0, 4.159, 18.407]], "layer": [0, 0, 0, 0, 0, 0, 0, 0, 0, 1, 1, 1, 1, 1, 1, 1, 1, 1]}, "structure": {"lattice_angstrom": [[3.6285, 0.0, 0.0], [-1.8143, 9.6467, 0.0], [0.0, 0.0, 25.92]], "symbols": ["Ta", "Te", "Ta", "Te", "Te", "Te", "Ta", "Te", "Te", "Ta", "Te", "Ta", "Te", "Te", "Te", "Ta", "Te", "Te"], "positions_angstrom": [[0.0, 6.918, 9.646], [0.0, 4.355, 11.003], [0.0, 0.044, 9.565], [0.0, 8.666, 7.626], [1.814, 7.631, 11.564], [1.814, 5.372, 8.093], [1.814, 2.808, 9.494], [0.0, 2.103, 7.551], [1.814, 1.035, 11.48], [0.0, 0.326, 16.428], [1.814, 7.408, 17.829], [1.814, 3.09, 16.358], [0.0, 2.099, 14.443], [1.814, 1.031, 18.372], [0.0, 8.426, 14.92], [0.0, 5.862, 16.276], [1.814, 5.149, 14.359], [0.0, 4.114, 18.297]], "layer": [0, 0, 0, 0, 0, 0, 0, 0, 0, 1, 1, 1, 1, 1, 1, 1, 1, 1]}, "run_times": ["r²SCAN+rVV10 relaxation of the lattice in the DFT code, 2 runs (18 atoms): 527 to 946 s each on 16 vCPUs (AMD EPYC, Intel Xeon).", "r²SCAN+rVV10 relaxation, 3 runs (9 to 18 atoms): 27 to 120 s each on 16 vCPUs (AMD EPYC).", "r²SCAN+rVV10 single points, 9 runs (18 atoms): 111 to 909 s each on 16 vCPUs (AMD EPYC, Intel Xeon).", "r²SCAN+rVV10 band edges, 2 runs (9 to 18 atoms): 18 to 28 s each on 16 vCPUs (AMD EPYC)."]}